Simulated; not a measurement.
{"formula": "Ba2MnAlTe5", "space_group": "Cmc2_1", "property": "band gap", "method": {"name": "HSE06, without phonons or spin–orbit coupling", "program": "dft", "known_error": "In our tests HSE06 and r²SCAN disagreed on which magnets are half-metals, as on Co₂MnSi and Co₂FeSi, and we have no test of one spin's gap against measurement."}, "notes": ["HSE06 exaggerates a metal's splitting of the spins, and can make a half-metal of one that really has no such gap, or no moments.", "The calculation keeps the crystal's symmetry, so it could miss a gap that needs orbitals or charges to order, or atoms to pair.", "The remaining notes are on the crystal's structure and ground state.", "r²SCAN+rVV10 can give a metal moments that are too large, or that the real one lacks, and can choose the wrong order."], "caution": "The crystal's structure or ground state is in some doubt; see the notes after the results.", "values": {"band_gap_eV": 0.0, "gap_of_one_spin_eV": 1.95}, "structure": {"cell": {"a": 4.339, "b": 21.03, "c": 13.47}, "sites": [["Ba", "4a", 0, 0.1185, 0], ["Ba", "4a", 0, 0.1177, 0.3791], ["Mn", "4a", 0, 0.2242, 0.6539], ["Al", "4a", 0, 0.4334, 0.2294], ["Te", "4a", 0, 0.0416, 0.6233], ["Te", "4a", 0, 0.2846, 0.0212], ["Te", "4a", 0, 0.3099, 0.2813], ["Te", "4a", 0, 0.3518, 0.6885], ["Te", "4a", 0, 0.4903, 0.3981]], "relaxed_in": "r²SCAN+rVV10", "starting_structure": "a calculated one from the Alexandria database"}, "ground_state": {"method": "r²SCAN+rVV10", "program": "dft", "energy_above_hull_meV_per_atom": 74, "band_gap_eV": 0.0, "band_gap_with_spin_orbit_eV": 0.0, "magnetic_order": "ferromagnetic", "kind_of_order_is_decided_in_this_method": false}, "notes_on_the_results": {"notes": ["The valence and conduction bands overlap, by at least 0.34 eV.", "It is a half-metal in HSE06: the minority spin has a gap of 1.95 eV, with the Fermi level about 0.2 eV above the gap's lower edge.", "In r²SCAN+rVV10 it is a half-metal too.", "The remaining notes are on the crystal's structure and ground state.", "The crystal's relaxation moved far from the starting structure.", "The magnetic order is undecided, since the lowest states are too close to rank with confidence."]}, "run_times": {"this_property": ["HSE06 single point with band energies, 2 runs (18 atoms, 24 k-points, bands at 6 k-points, spin-polarised): 1.8 to 1.9 min each on 32 vCPUs (AMD EPYC).", "PBEsol+U single point, 2 runs (18 atoms, 10 k-points, spin-polarised): 22 to 26 s each on 4 vCPUs (AMD EPYC).", "PBEsol+U search for the lowest filling of the orbitals (18 atoms, 10 k-points, spin-polarised, light settings): 61 s on 4 vCPUs (AMD EPYC).", "Together these used 2.1 vCPU-hours."]}}